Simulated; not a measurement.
{"subject": "A step of wet etching: the Si–N bond of Si(CH₂SiH₃)(OH)₂–NHSiH₃, attacked in water by H₂PO₄⁻, with 3 further water molecules", "context": "The cluster is a free molecule that stands for one site of SiCN, with no lattice to hold it. The etchant is met in hot phosphoric acid. Clusters and etchants are crossed systematically, so this needn't be a workable etch, and one step's rate isn't a film's etch rate.", "cluster_smiles": "O[Si:1](O)(C[SiH3])[NH:2][SiH3]", "etchant_smiles": "[O-:3]P(O)(O)=O", "numbered_atoms": "1 is the centre, 2 leaves it, and 3 or an atom like it attacks. Protons on N, O, S and halogens are free to move, so the names are of the starting forms.", "total_charge": -1, "method": {"search": "A learned potential (OrbMol-v2), with a correction for the solvent that we fitted to DFT, searched at random for the complexes, intermediates and saddles, with protons passing directly or by way of the other molecules. It kept only paths on which the named etchant breaks the named bond, though a water may bind the centre too, and which leave the cluster's other bonds whole. So an attack by another of the molecules, on another bond or on a capping group may be faster. Most of that search ran on a quicker network that we taught to copy the potential, which then refined the lowest. All structures are closed shells, so no path by way of radicals, or of the solid's own electrons and holes, was searched.", "structures_and_vibrations": "B3LYP-D4 in PySCF, in a C-PCM continuum of water with SMD's radii (but at least 2 Å for metals), then converged the lowest candidates, followed each saddle downhill to both its ends by relaxations in short steps, and gave the vibrations, by differences of its forces. Its basis is def2-SVP on H to F, and def2-TZVP on heavier atoms without the main groups' f functions, with diffuse functions on N, chalcogens and halogens. Every structure, vibration and energy here is from DFT or beyond. ", "energies": "Final energies are single points by PySCF, in the def2-TZVPD basis with density fitting, in SMD's continuum of water at 25 °C, with SMD18's radii for Br and I and at least 2 Å for each metal. Elements past Kr have def2's scalar-relativistic core potentials, and there is no other relativity, no spin–orbit coupling and no counterpoise correction. The second continuum is C-PCM, with 1.2 times the van der Waals radii (1.32 Å for H, and at least 2.4 Å for metals) and no surface tensions. The values in a vacuum are on the same structures. There most ions with two or more negative charges don't bind their last electrons, which only the basis holds in. CCSD(T) is a composite estimate of its basis limit in a vacuum, with ωB97M-V's solvation energy added: Hartree–Fock in quadruple zeta, MP2's correlation extrapolated from triple and quadruple zeta (both by PySCF), and Psi4's DLPNO-CCSD(T) less its local MP2 in triple zeta, with its normal cut-offs, but for a tight one on pairs and looser ones on triples. The bases are jun-cc-pV(n+d)Z for H, B to F and Al to Cl, cc-pwCVnZ for the d block, and aug-cc-pwCVnZ less its highest diffuse shell for the heavier p block, with core potentials from Cu on. The d block's outer cores and the heavier p block's d shells are correlated, and other cores are frozen. On 14 small reactions of ours, the local approximation was 0.014 eV (0.6% of their mean size) from canonical CCSD(T) on average, and at most 0.04 eV (3%), and bound every complex a little too weakly.", "charges_and_bond_orders": "Charges, Wiberg's bond orders (both in intrinsic atomic orbitals) and frontier levels are ωB97M-V's in SMD. Atoms are numbered by their lines in that point's own structure, and angles are in degrees.", "free_energies": "A free energy adds to each method's energy the zero-point and thermal terms of a rigid rotor and harmonic oscillator, with Grimme's free-rotor entropy for soft modes, at 1 mol/L. Each state is the lowest arrangement that was found for it, with no symmetry number or entropy of conformers, so values are for one bond. Changes of conformer and of hydrogen bonds, the moves of protons away from an intermediate's centre or within the reactants' and products' complexes, and a metal's uptake of water are all taken to be fast.", "barriers_and_rates": "The barrier is the largest rise in free energy along the path, from the separate reactants, their complex, or any intermediate that is reached before that rise's top. B3LYP-D4, with estimated thermal terms, judges which minima off the path are so reached. But where such a minimum seemed deep enough to raise the barrier, and its way in lay within about 30 kJ/mol of that top, ωB97M-V at 25 °C settles it for all methods. Every method's barrier is along the path that is lowest by ωB97M-V, which needn't be its own lowest. Rates are Eyring's, with no tunnelling or recrossing. The continuum is that of pure water at 25 °C at every temperature, which is a rough stand-in for a hot or concentrated bath, and its own entropy is counted in the energy. Bringing molecules together costs a gas's entropy here, so a barrier from the separate reactants probably grows too fast with temperature, by roughly 15 kJ/mol in 100 K, and these rates give no reliable activation energy."}, "known_errors": "These calculations missed their check against measurements, in every method. On 31 measured rates of molecules in water, ωB97M-V's barriers are 13 kJ/mol (17%) off on average, which is over a hundredfold in rate. It orders 49 of 53 clearly different pairs of molecules' rates rightly, but its differences are about as far off as the measured ones are large. Against 19 etch rates of Si, Ge and their compounds, each taken as one site's barrier, it's 27 kJ/mol (30%) off, and orders only 16 of 21 clear pairs rightly, so it doesn't predict selectivities. Its 22 activation energies are 30 kJ/mol (51%) too low on average. No molecule tested an oxidation, fluoride's attack on Si, or any bond of Si or Ge but Si–O, and nothing tested HfO₂, ZrO₂, a low-k film or any III–V compound but AlN. For Si–N bonds, ωB97M-V's barriers are 38 kJ/mol (40%) too low on average against six etch rates of silicon nitride, and they wrongly make it faster than silica in dilute HF. In our own tests, three new searches in place of the one, with an earlier and less thorough way of following them up, moved 102 barriers by 4 kJ/mol (6%) on average, 13 of them by over 10, and by at most 26. Converging and vibrating the structures again in a triple-zeta basis on every atom moved 21 smaller cases' barriers by 1.2 kJ/mol (1.4%) on average, and by at most 4. The forces leave out the grid's response. Adding it, on a finer grid, moved 34 structures' free energies by 0.3 kJ/mol on average (0.4% of a typical barrier), and by at most 3.", "separate_reactants": {"about": "The zero of every level is the cluster alone at 1 mol/L, and the etchant together with its waters at 1 mol/L, each in the continuum.", "cluster": {"centre": "Si2", "centre's_charge": 1.8, "centre's_neighbours": [{"atoms": "Si2–N6", "group": "NH(Si), which leaves", "length_ang": 1.714, "bond_order": 0.77, "charge": -1.21, "hydrogen_bonds_accepted": 0}, {"atoms": "Si2–O1", "group": "OH", "length_ang": 1.656, "bond_order": 0.73, "charge": -0.91, "hydrogen_bonds_accepted": 0, "angle_from_the_leaving_atom": 102}, {"atoms": "Si2–O3", "group": "OH", "length_ang": 1.655, "bond_order": 0.76, "charge": -0.91, "hydrogen_bonds_accepted": 0, "angle_from_the_leaving_atom": 111}, {"atoms": "Si2–C4", "group": "CH₂(Si)", "length_ang": 1.851, "bond_order": 0.77, "charge": -1.14, "angle_from_the_leaving_atom": 115}], "highest_filled_eV": -9.756, "lowest_empty_eV": 0.785}, "etchant_with_its_waters": {"molecules": "H₂PO₄⁻ + 3 H₂O", "highest_filled_eV": -10.132}}, "mechanism": "associative: the centre takes a new group, and the bond breaks afterwards", "lowest_path_found": [{"point": "the reactants' complex", "molecules": "Si₃CH₁₁NO₂ + H₂PO₄⁻ + 3 H₂O", "free_energy_at_25_C_kJ_per_mol": {"ωB97M-V": 14.1, "PBE0-D3(BJ)": 8.1, "r²SCAN-D4": 6.1, "LC-ωPBE-D3(BJ)": 14.2, "ωB97M-V in C-PCM": 13.8}, "energy_without_thermal_terms_by_ωB97M-V_kJ_per_mol": -50.5, "centre": "Si2", "centre's_charge": 1.78, "centre's_neighbours": [{"atoms": "Si2–N6", "group": "NH(Si), which leaves", "length_ang": 1.717, "bond_order": 0.77, "charge": -1.2, "hydrogen_bonds_accepted": 0}, {"atoms": "Si2–O1", "group": "OH", "length_ang": 1.648, "bond_order": 0.74, "charge": -0.91, "hydrogen_bonds_accepted": 1, "angle_from_the_leaving_atom": 103}, {"atoms": "Si2–O3", "group": "OH", "length_ang": 1.655, "bond_order": 0.75, "charge": -0.89, "hydrogen_bonds_accepted": 1, "angle_from_the_leaving_atom": 112}, {"atoms": "Si2–C4", "group": "CH₂(Si)", "length_ang": 1.854, "bond_order": 0.77, "charge": -1.12, "angle_from_the_leaving_atom": 114}]}, {"point": "saddle 1", "what": "Between the two ends of its descents, Si2–O12 forms.", "unstable_mode_per_cm": "53i", "that_mode_mostly_changes": ["Si2–O12"], "free_energy_at_25_C_kJ_per_mol": {"ωB97M-V": 63.4, "PBE0-D3(BJ)": 58.5, "r²SCAN-D4": 54.3, "LC-ωPBE-D3(BJ)": 60.9, "ωB97M-V in C-PCM": 69.2}, "energy_without_thermal_terms_by_ωB97M-V_kJ_per_mol": -2.7, "centre": "Si2", "centre's_charge": 1.79, "centre's_neighbours": [{"atoms": "Si2–N6", "group": "NH₂(Si), which leaves", "length_ang": 1.865, "bond_order": 0.54, "charge": -0.94, "hydrogen_bonds_accepted": 0}, {"atoms": "Si2–O1", "group": "OH", "length_ang": 1.617, "bond_order": 0.82, "charge": -0.94, "hydrogen_bonds_accepted": 0, "angle_from_the_leaving_atom": 99}, {"atoms": "Si2–O3", "group": "OH", "length_ang": 1.638, "bond_order": 0.78, "charge": -0.92, "hydrogen_bonds_accepted": 0, "angle_from_the_leaving_atom": 99}, {"atoms": "Si2–C4", "group": "CH₂(Si)", "length_ang": 1.845, "bond_order": 0.8, "charge": -1.13, "angle_from_the_leaving_atom": 106}, {"atoms": "Si2–O12", "group": "O(P)", "length_ang": 2.792, "bond_order": 0.07, "charge": -1.05, "hydrogen_bonds_accepted": 2, "angle_from_the_leaving_atom": 165}]}, {"point": "intermediate 1", "what": "an adduct", "molecules": "Si₃CH₁₃PNO₆⁻ + 3 H₂O", "free_energy_at_25_C_kJ_per_mol": {"ωB97M-V": 8.0, "PBE0-D3(BJ)": 9.5, "r²SCAN-D4": 4.5, "LC-ωPBE-D3(BJ)": 7.0, "ωB97M-V in C-PCM": 6.1}, "energy_without_thermal_terms_by_ωB97M-V_kJ_per_mol": -64.5, "centre": "Si2", "centre's_charge": 1.75, "centre's_neighbours": [{"atoms": "Si2–N6", "group": "NH₂(Si), which leaves", "length_ang": 2.114, "bond_order": 0.33, "charge": -0.94, "hydrogen_bonds_accepted": 0}, {"atoms": "Si2–O1", "group": "OH", "length_ang": 1.671, "bond_order": 0.71, "charge": -0.92, "hydrogen_bonds_accepted": 0, "angle_from_the_leaving_atom": 83}, {"atoms": "Si2–O3", "group": "OH", "length_ang": 1.663, "bond_order": 0.74, "charge": -0.93, "hydrogen_bonds_accepted": 0, "angle_from_the_leaving_atom": 84}, {"atoms": "Si2–C4", "group": "CH₂(Si)", "length_ang": 1.874, "bond_order": 0.75, "charge": -1.11, "angle_from_the_leaving_atom": 89}, {"atoms": "Si2–O12", "group": "O(P)", "length_ang": 1.774, "bond_order": 0.54, "charge": -1.0, "hydrogen_bonds_accepted": 0, "angle_from_the_leaving_atom": 177}]}, {"point": "saddle 2", "what": "Between the two ends of its descents, Si2–N6 breaks.", "unstable_mode_per_cm": "98i", "that_mode_mostly_changes": ["Si2–N6"], "free_energy_at_25_C_kJ_per_mol": {"ωB97M-V": 7.3, "PBE0-D3(BJ)": 10.4, "r²SCAN-D4": 4.7, "LC-ωPBE-D3(BJ)": 9.7, "ωB97M-V in C-PCM": 2.5}, "energy_without_thermal_terms_by_ωB97M-V_kJ_per_mol": -59.1, "note": "By ωB97M-V, with the thermal terms, it lies under a neighbouring minimum, and so is no barrier from that side.", "centre": "Si2", "centre's_charge": 1.78, "centre's_neighbours": [{"atoms": "Si2–N6", "group": "NH₂(Si), which leaves", "length_ang": 2.504, "bond_order": 0.16, "charge": -0.98, "hydrogen_bonds_accepted": 0}, {"atoms": "Si2–O1", "group": "OH", "length_ang": 1.657, "bond_order": 0.73, "charge": -0.92, "hydrogen_bonds_accepted": 0, "angle_from_the_leaving_atom": 79}, {"atoms": "Si2–O3", "group": "OH", "length_ang": 1.647, "bond_order": 0.77, "charge": -0.93, "hydrogen_bonds_accepted": 0, "angle_from_the_leaving_atom": 79}, {"atoms": "Si2–C4", "group": "CH₂(Si)", "length_ang": 1.857, "bond_order": 0.78, "charge": -1.11, "angle_from_the_leaving_atom": 83}, {"atoms": "Si2–O12", "group": "O(P)", "length_ang": 1.721, "bond_order": 0.6, "charge": -0.99, "hydrogen_bonds_accepted": 0, "angle_from_the_leaving_atom": 178}]}, {"point": "the products' complex", "molecules": "Si₂CH₈PO₆⁻ + SiH₅N + 3 H₂O", "free_energy_at_25_C_kJ_per_mol": {"ωB97M-V": -30.9, "PBE0-D3(BJ)": -34.9, "r²SCAN-D4": -38.4, "LC-ωPBE-D3(BJ)": -32.9, "ωB97M-V in C-PCM": -31.3}, "energy_without_thermal_terms_by_ωB97M-V_kJ_per_mol": -94.4, "centre": "Si2", "centre's_charge": 1.82, "centre's_neighbours": [{"atoms": "Si2–N6", "group": "NH₂(Si), which leaves", "length_ang": 4.905, "bond_order": 0, "charge": -0.98, "hydrogen_bonds_accepted": 1}, {"atoms": "Si2–O1", "group": "OH", "length_ang": 1.636, "bond_order": 0.79, "charge": -0.93, "hydrogen_bonds_accepted": 0}, {"atoms": "Si2–O3", "group": "OH", "length_ang": 1.645, "bond_order": 0.76, "charge": -0.91, "hydrogen_bonds_accepted": 1}, {"atoms": "Si2–C4", "group": "CH₂(Si)", "length_ang": 1.838, "bond_order": 0.81, "charge": -1.12}, {"atoms": "Si2–O12", "group": "O(P)", "length_ang": 1.659, "bond_order": 0.67, "charge": -0.99, "hydrogen_bonds_accepted": 0}]}], "barrier": {"at_25_C_kJ_per_mol": {"ωB97M-V": 63.4, "PBE0-D3(BJ)": 58.5, "r²SCAN-D4": 54.3, "LC-ωPBE-D3(BJ)": 60.9, "ωB97M-V in C-PCM": 69.2}, "range_over_the_methods_kJ_per_mol": 14.9, "that_range_as_percent_of_ωB97M-V's_barrier": 24, "by_ωB97M-V_it_runs": "from the separate reactants to saddle 1", "its_parts_by_ωB97M-V_kJ_per_mol": {"energy_in_a_vacuum": 34.8, "the_continuum": -37.5, "zero_point_energy": 11.1, "thermal_enthalpy": -2.3, "minus_T_times_entropy": 57.3}, "the_same_rise_by_the_structures'_B3LYP-D4_kJ_per_mol": 55.1}, "rates": [{"celsius": 25, "barrier_by_ωB97M-V_kJ_per_mol": 63.4, "log10_of_the_rate_per_second_with_1_mol_per_L_of_etchant": {"ωB97M-V": 1.7, "PBE0-D3(BJ)": 2.5, "r²SCAN-D4": 3.3, "LC-ωPBE-D3(BJ)": 2.1, "ωB97M-V in C-PCM": 0.7}, "log10_of_the_dilute_rate_constant_from_the_separate_reactants_by_ωB97M-V_L_per_mol_s": 1.7}, {"celsius": 80, "barrier_by_ωB97M-V_kJ_per_mol": 74.6, "log10_of_the_rate_per_second_with_1_mol_per_L_of_etchant": {"ωB97M-V": 1.8, "PBE0-D3(BJ)": 2.5, "r²SCAN-D4": 3.2, "LC-ωPBE-D3(BJ)": 2.2, "ωB97M-V in C-PCM": 1.0}}, {"celsius": 160, "barrier_by_ωB97M-V_kJ_per_mol": 91.2, "log10_of_the_rate_per_second_with_1_mol_per_L_of_etchant": {"ωB97M-V": 2.0, "PBE0-D3(BJ)": 2.5, "r²SCAN-D4": 3.0, "LC-ωPBE-D3(BJ)": 2.3, "ωB97M-V in C-PCM": 1.2}}], "net_reaction": {"about": "That bond's reaction with the neutral reagent, between separate molecules in the continuum with no explicit water, each at 1 mol/L but for water, which is pure. Against eight measured equilibria, ωB97M-V's net reactions are 28 kJ/mol (109%) too favourable for the four in which HF replaces a borate's OH, and 6 (47%) off on average for the rest.", "smiles": "O=P(O)(O)O + O[Si](O)(C[SiH3])N[SiH3] >> N[SiH3] + O=P(O)(O)O[Si](O)(O)C[SiH3]", "free_energy_at_25_C_kJ_per_mol": {"ωB97M-V": -37.0, "PBE0-D3(BJ)": -34.9, "r²SCAN-D4": -38.5, "LC-ωPBE-D3(BJ)": -34.7, "CCSD(T)": -37.3, "ωB97M-V in C-PCM": -42.5}, "energy_without_thermal_terms_by_ωB97M-V_kJ_per_mol": -41.0}, "other_saddles_or_held_points": {"about": "These are the structures' own B3LYP-D4 energies, with no thermal terms, above the reactants' complex. None is on the paths above.", "list": [{"between": ["the reactants' complex", "an adduct"], "is_a_saddle": true, "energy_kJ_per_mol": 47.4, "changing_bonds_ang": ["Si–O 2.22"]}, {"between": ["intermediate 1", "an adduct"], "is_a_saddle": true, "energy_kJ_per_mol": 80.0, "changing_bonds_ang": ["N–H 1.37", "O–H 1.36", "O–H 1.10", "O–H 1.17"]}]}, "starts_in_the_search": 9387, "series": ["Si(OH)₂R–NHSiH₃, in which what changes is the group R on the centre", "Si(CH₂SiH₃)(OH)₂–NHSiH₃ with each etchant"], "structures_ang": {"the separate cluster": ["O 1.724 0.617 -0.516", "Si 0.727 -0.699 -0.399", "O 1.477 -2.098 -0.866", "C -0.741 -0.536 -1.515", "Si -1.819 0.973 -1.259", "N 0.370 -0.731 1.277", "Si 0.544 0.531 2.450", "H 1.904 0.996 -1.389", "H 2.237 -2.396 -0.343", "H -1.373 -1.432 -1.381", "H -0.397 -0.545 -2.565", "H -2.964 0.970 -2.208", "H -1.047 2.224 -1.479", "H -2.369 1.009 0.122", "H -0.027 -1.601 1.632", "H 0.018 1.818 1.931", "H -0.223 0.139 3.658", "H 1.958 0.762 2.850"], "the reactants' complex": ["O 0.341 -0.793 -0.277", "Si -1.185 -0.330 0.139", "O -1.166 1.095 0.982", "C -2.245 -0.010 -1.348", "Si -2.402 -1.414 -2.575", "N -1.733 -1.638 1.108", "Si -1.050 -3.217 1.290", "O 1.809 0.890 -1.590", "P 2.798 1.792 -0.884", "O 1.985 2.749 0.129", "O 3.709 0.952 0.128", "O 3.719 2.600 -1.741", "O 1.027 1.529 2.512", "O -0.520 3.331 -0.479", "O 2.290 -0.797 1.606", "H -0.891 2.553 0.003", "H -0.432 1.219 1.644", "H -3.260 0.255 -1.000", "H -1.852 0.875 -1.881", "H -1.078 -1.783 -3.139", "H -2.981 -2.624 -1.934", "H -3.287 -1.032 -3.707", "H -2.616 -1.491 1.599", "H -2.035 -4.055 2.018", "H 0.221 -3.210 2.061", "H -0.758 -3.843 -0.025", "H 1.068 3.008 -0.191", "H 3.219 0.286 0.686", "H 1.447 2.044 1.791", "H 1.486 0.665 2.459", "H -0.747 3.183 -1.410", "H 0.898 -0.145 -0.821", "H 2.658 -1.650 1.879", "H 1.563 -0.991 0.964"], "saddle 1": ["O 1.886 0.825 -0.836", "Si 1.662 0.339 0.690", "O 1.605 -1.280 0.932", "C 0.520 1.358 1.719", "Si -0.086 2.944 0.922", "N 3.373 0.669 1.354", "Si 4.771 0.304 0.213", "O 0.229 -0.049 -2.536", "P -0.925 -0.752 -1.818", "O -1.302 -2.088 -2.442", "O -2.180 0.264 -2.003", "O -0.655 -0.858 -0.308", "O -3.634 -3.191 -1.810", "O -2.623 -0.692 1.463", "O -4.343 -0.754 -0.699", "H 1.224 0.500 -1.561", "H 0.755 -1.576 0.518", "H -0.360 0.745 1.973", "H 1.018 1.612 2.672", "H 1.056 3.832 0.581", "H -0.845 2.657 -0.320", "H -0.979 3.681 1.855", "H 3.439 1.656 1.648", "H 5.964 0.211 1.077", "H 4.848 1.440 -0.719", "H 4.458 -0.978 -0.439", "H -4.088 -3.389 -2.643", "H -3.010 -0.066 -1.562", "H -3.861 -0.774 0.162", "H -2.749 -2.804 -2.079", "H -1.857 -0.771 0.822", "H -2.582 -1.492 2.006", "H -4.223 -1.663 -1.066", "H 3.494 0.140 2.232"], "intermediate 1": ["O 1.941 0.401 -0.837", "Si 0.925 0.353 0.489", "O 0.224 1.757 1.041", "C 0.946 -1.156 1.599", "Si 1.840 -2.610 0.838", "N 2.639 1.079 1.490", "Si 3.525 2.368 0.623", "O 0.170 -0.019 -2.841", "P -0.980 -0.277 -1.901", "O -1.413 -1.804 -2.114", "O -2.198 0.618 -2.069", "O -0.503 -0.194 -0.411", "O -4.576 -0.150 -1.070", "O -2.237 2.422 -0.039", "O -3.445 -2.566 -0.564", "H 1.468 0.243 -1.690", "H -0.668 1.959 0.670", "H 1.400 -0.955 2.583", "H -0.096 -1.470 1.774", "H 1.288 -2.952 -0.498", "H 3.289 -2.316 0.671", "H 1.729 -3.823 1.694", "H 2.329 1.389 2.417", "H 4.516 1.731 -0.266", "H 4.234 3.200 1.628", "H 2.580 3.221 -0.121", "H -3.955 -1.717 -0.629", "H -2.253 1.815 -0.825", "H -2.158 -2.112 -1.518", "H -4.739 0.412 -0.297", "H -2.204 3.316 -0.410", "H -3.713 0.174 -1.446", "H -3.172 -2.628 0.364", "H 3.268 0.288 1.666"], "saddle 2": ["O 1.832 0.372 -0.824", "Si 0.748 0.259 0.424", "O 0.159 1.669 1.040", "C 0.940 -1.165 1.600", "Si 2.026 -2.536 0.937", "N 2.777 1.120 1.614", "Si 3.640 2.317 0.668", "O 0.068 0.012 -2.854", "P -1.100 -0.292 -1.955", "O -1.540 -1.798 -2.241", "O -2.302 0.627 -2.066", "O -0.628 -0.300 -0.445", "O -4.640 -0.107 -0.941", "O -2.180 2.508 -0.104", "O -3.611 -2.615 -0.801", "H 1.386 0.253 -1.698", "H -0.697 1.976 0.647", "H 1.329 -0.851 2.580", "H -0.065 -1.591 1.766", "H 1.563 -2.984 -0.402", "H 3.437 -2.086 0.811", "H 2.008 -3.717 1.842", "H 2.366 1.478 2.479", "H 4.502 1.611 -0.305", "H 4.510 3.174 1.521", "H 2.678 3.206 -0.020", "H -4.080 -1.742 -0.736", "H -2.258 1.877 -0.866", "H -2.311 -2.127 -1.686", "H -4.707 0.369 -0.099", "H -2.074 3.382 -0.508", "H -3.791 0.212 -1.349", "H -3.341 -2.828 0.105", "H 3.359 0.319 1.869"], "the products' complex": ["O 2.594 -0.487 0.769", "Si 1.445 0.591 0.329", "O 1.335 1.842 1.391", "C 1.789 1.247 -1.353", "Si 1.921 -0.011 -2.736", "N -2.238 -1.546 -2.106", "Si -2.567 0.114 -2.578", "O -0.721 -1.024 2.588", "P -1.242 -0.617 1.228", "O -1.783 -1.926 0.513", "O -2.263 0.483 1.197", "O -0.013 -0.201 0.293", "O 0.649 0.971 3.850", "O -1.268 3.039 0.958", "O 1.705 -2.213 2.643", "H -1.371 -1.926 -2.498", "H 1.158 1.602 2.342", "H 0.987 1.961 -1.609", "H 2.732 1.820 -1.324", "H 3.121 -0.868 -2.555", "H 2.036 0.673 -4.050", "H 0.729 -0.895 -2.786", "H -2.989 -2.201 -2.342", "H -2.716 0.281 -4.048", "H -3.833 0.515 -1.922", "H -1.447 0.959 -2.115", "H 2.348 -1.164 1.457", "H 0.113 0.211 3.507", "H 1.388 0.565 4.327", "H 0.770 -1.878 2.658", "H -1.691 2.150 1.038", "H -0.323 2.838 1.094", "H 1.645 -3.124 2.317", "H -1.999 -1.782 -0.478"]}, "run_times": ["search by a learned potential (OrbMol-v2) plus a model of solvation (34 atoms): 854 s on 32 vCPUs (AMD EPYC).", "convergence of saddles, with the descents to their ends, by B3LYP-D4 in C-PCM water, in PySCF, 6 runs (34 atoms): 881 to 5,143 s each on 16 vCPUs (AMD EPYC, Intel Xeon).", "relaxation of the lowest candidates by B3LYP-D4 in C-PCM water, in PySCF, 3 runs (34 atoms): 697 to 1,061 s each on 16 vCPUs (AMD EPYC, Intel Xeon).", "vibrations by B3LYP-D4 in C-PCM water, in PySCF, 5 runs (34 atoms): 1,179 to 1,622 s each on 32 vCPUs (AMD EPYC, Intel Xeon).", "def2-TZVPD single points in PySCF, in four functionals in SMD water, and in ωB97M-V also in C-PCM and a vacuum, 9 runs (34 atoms): 928 to 1,538 s each on 8 vCPUs (AMD EPYC, Intel Xeon).", "search by a learned potential (OrbMol-v2) plus a model of solvation, 3 runs (16 to 19 atoms): 190 to 438 s each on 16 vCPUs (AMD EPYC).", "relaxation of the lowest candidates by B3LYP-D4 in C-PCM water, in PySCF, 2 runs (18 to 19 atoms): 223 to 296 s each on 8 vCPUs (AMD EPYC).", "vibrations by B3LYP-D4 in C-PCM water, in PySCF, 3 runs (16 to 19 atoms): 207 to 398 s each on 16 vCPUs (AMD EPYC, Intel Xeon).", "relaxation of the lowest candidates by B3LYP-D4 in C-PCM water, in PySCF, 3 runs (7 to 16 atoms): 19 to 199 s each on 4 vCPUs (AMD EPYC).", "search by a learned potential (OrbMol-v2) plus a model of solvation, 2 runs (7 to 8 atoms): 22 to 161 s each on 4 vCPUs (AMD EPYC).", "vibrations by B3LYP-D4 in C-PCM water, in PySCF, 2 runs (7 to 8 atoms): 32 to 79 s each on 4 vCPUs (AMD EPYC).", "def2-TZVPD single points in PySCF, in four functionals in SMD water, and in ωB97M-V also in C-PCM and a vacuum, 5 runs (7 to 19 atoms): 45 to 433 s each on 4 vCPUs (AMD EPYC, Intel Xeon)."]}